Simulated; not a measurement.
{"formula": "Gd4RuCd", "space_group": "F-43m", "property": "electric field gradients and quadrupole couplings", "method": {"name": "r²SCAN", "program": "dft", "known_error": "In our tests on 74 crystals, none a known magnet or with a U, 83 quadrupole couplings lay typically 10% from the measured ones, but small ones can be far off, and in four salts with nearly degenerate d orbitals Fe's Mössbauer splittings were mostly 1.6 to 3 times too large."}, "notes": ["The gradients are for atoms at rest. Vzz is the tensor's principal value of largest size. A coupling is the size of eQVzz/h, for the isotope's tabulated quadrupole moment Q (Stone, IAEA, INDC(NDS)-0833, 2021). A site's number counts its element's sites in the structure's order.", "Spin–orbit coupling is left out, which can move the gradients at and beside Gd. In our tests it moved some heavy elements' by next to nothing, and Bi's in Bi₂Se₃ by over half.", "The gradient at Gd1, Gd2 and Gd3 is less sure than the known error says: in our tests on three metals, Gd's was 0.4 to 1.6 times the measured one.", "The gradients are those of the magnetic state, whose order, uneven filling of the orbitals or slight distortion can give a site a gradient or an asymmetry that the structure's symmetry forbids. Where it makes a site's atoms differ, the largest is given. An NQR line leaves out the hyperfine field of that order, which would split it.", "The remaining notes are on the crystal's structure and ground state.", "r²SCAN can give a metal moments that are too large, or that the real one lacks, and can choose the wrong order."], "caution": "Some of these results are doubtful; see the notes after them.", "values": {"sites": {"Gd1": {"Vzz_1e21_V_per_m2": -3.39, "asymmetry": 0.0, "Vzz_axis": "along ⟨111⟩", "isotope": "155Gd", "quadrupole_coupling_size_MHz": 104, "highest_NQR_line_MHz": 52.1}, "Gd2": {"Vzz_1e21_V_per_m2": -2.23, "asymmetry": 0.23, "Vzz_axis": "along ⟨110⟩ (towards a neighbouring Cd)", "isotope": "155Gd", "quadrupole_coupling_size_MHz": 68.4, "highest_NQR_line_MHz": 34.5}, "Gd3": {"Vzz_1e21_V_per_m2": -4.58, "asymmetry": 0.56, "Vzz_axis": "along ⟨110⟩", "isotope": "155Gd", "quadrupole_coupling_size_MHz": 141, "highest_NQR_line_MHz": 73.8}, "Ru": {"Vzz_1e21_V_per_m2": 6.21, "asymmetry": 0.0, "isotope": "101Ru", "quadrupole_coupling_size_MHz": 69.1, "highest_NQR_line_MHz": 20.7}, "Cd": {"Vzz_1e21_V_per_m2": -1.72, "asymmetry": 0.0}}}, "structure": {"cell": {"a": 13.707}, "sites": [["Gd", "16e", 0.0959, 0.0959, 0.0959], ["Gd", "24f", 0.3099, 0, 0], ["Gd", "24g", 0.5591, 0.25, 0.25], ["Ru", "16e", 0.8873, 0.8873, 0.8873], ["Cd", "16e", 0.3292, 0.3292, 0.3292]], "relaxed_in": "r²SCAN", "starting_structure": "a calculated one from the Open Quantum Materials Database"}, "ground_state": {"method": "r²SCAN", "program": "dft", "energy_above_hull_meV_per_atom": 0, "magnetic_order": "ferromagnetic", "kind_of_order_is_decided_in_this_method": false}, "notes_on_the_results": {"notes": ["At Ru and Cd, a coarser mesh of k-points may change the gradient by up to a quarter, or by 0.04 × 10²¹ V/m² where it is small.", "The remaining notes are on the crystal's structure and ground state.", "The magnetic order is undecided, since the lowest states are too close to rank with confidence."]}, "run_times": {"this_property": ["r²SCAN single point with electric field gradients, 2 runs (24 atoms, spin-polarised): 65 s (5×5×5 k-mesh) and 2.9 min (7×7×7 k-mesh) on 16 vCPUs (AMD EPYC)."]}}